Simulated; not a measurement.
{"formula": "GeSb3Se6", "space_group": "R3", "property": "Bader charges", "method": {"name": "r²SCAN+rVV10, with Bader's analysis of the density", "program": "our DFT code", "known_error": "In our tests on over 100 crystals, our DFT code's and VASP's mean charges of an element differed by 0.01 e in the median, and by about 0.3 e at most, in perchlorates, where our DFT code's match a calculation with all the electrons."}, "notes": ["A Bader charge is not an oxidation state: in a salt it's usually smaller, and in an alloy it also counts how the atoms share the space.", "Our own script averages the atoms' charges, and gives any maximum of the density on a bond between two like atoms of a non-metal or metalloid to those atoms.", "Electrons between the atoms, as in an electride, count as an atom's unless the density has a maximum there.", "The values leave out spin–orbit coupling."], "values": {"mean_charges_e": {"Ge": 0.78, "Sb": 1.0, "Se": -0.63}, "mean_basin_volumes_Å3": {"Ge": 18.9, "Sb": 24.6, "Se": 34.4}}, "structure": {"cell": {"a": 6.81, "c": 22.416}, "sites": [["Ge", "3a", 0, 0, 0], ["Sb", "3a", 0, 0, 0.177], ["Sb", "3a", 0, 0, 0.5073], ["Sb", "3a", 0, 0, 0.6772], ["Se", "9b", -0.0024, 0.3573, 0.2812], ["Se", "9b", 0.0063, 0.6412, 0.7782]], "relaxed_in": "r²SCAN+rVV10", "starting_structure": "a calculated one from the Alexandria database"}, "ground_state": {"method": "r²SCAN+rVV10", "program": "our DFT code", "energy_above_hull_meV_per_atom": 117, "magnetic_order": "none"}, "run_times": {"this_property": ["Our DFT code, r²SCAN+rVV10 single point with Bader charges (10 atoms, 320 k-points): 27 s on 16 vCPUs (AMD EPYC)."]}}